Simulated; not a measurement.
{"formula": "NiPt12Cu3", "space_group": "P4/mmm", "property": "electric field gradients and quadrupole couplings", "method": {"name": "r²SCAN", "program": "our DFT code", "known_error": "In our tests on 74 crystals, none a known magnet or with a U, 83 quadrupole couplings lay typically 10% from the measured ones, but small ones can be far off, and in four salts with nearly degenerate d orbitals Fe's Mössbauer splittings were mostly 1.6 to 3 times too large."}, "notes": ["The gradients are for atoms at rest. Vzz is the tensor's principal value of largest size. A coupling is the size of eQVzz/h, for the isotope's tabulated quadrupole moment Q (Stone, IAEA, INDC(NDS)-0833, 2021). A site's number counts its element's sites in the structure's order. The gradients are calculated with harder PAW data than usual, which can change the gradients at elements other than Pt by about a tenth.", "Spin–orbit coupling is left out, which can move the gradients at and beside Pt. In our tests it moved some heavy elements' by next to nothing, and Bi's in Bi₂Se₃ by over half.", "The gradient at Ni is less sure than the known error says. In our repeats of gradients over 0.3 × 10²¹ V/m² that passed our other checks, our DFT code's and VASP's sizes differed by over a quarter at 17 of 48 sites of Ni and 12 of 44 of Ir, against 4% of all others.", "The gradients are those of the magnetic state, whose order, uneven filling of the orbitals or slight distortion can give a site a gradient or an asymmetry that the structure's symmetry forbids. Where it makes a site's atoms differ, the largest is given. An NQR line leaves out the hyperfine field of that order, which would split it.", "The remaining notes are on the crystal's structure and ground state.", "r²SCAN can give a metal moments that are too large, or that the real one lacks, and can choose the wrong order."], "caution": "Some of these results are doubtful; see the notes after them.", "values": {"sites": {"Ni": {"Vzz_1e21_V_per_m2": 5.97, "asymmetry": 0.0, "isotope": "61Ni", "quadrupole_coupling_size_MHz": 23.4, "highest_NQR_line_MHz": 11.7}, "Cu1": {"Vzz_1e21_V_per_m2": -0.34, "asymmetry": 0.0, "isotope": "63Cu", "quadrupole_coupling_size_MHz": 1.78, "highest_NQR_line_MHz": 0.892}, "Cu2": {"Vzz_1e21_V_per_m2": null}}}, "structure": {"cell": {"a": 3.861, "c": 15.448}, "sites": [["Ni", "1a", 0, 0, 0], ["Pt", "1c", 0.5, 0.5, 0], ["Pt", "1d", 0.5, 0.5, 0.5], ["Pt", "2h", 0.5, 0.5, 0.2496], ["Pt", "4i", 0, 0.5, 0.1238], ["Pt", "4i", 0, 0.5, 0.3747], ["Cu", "1b", 0, 0, 0.5], ["Cu", "2g", 0, 0, 0.2495]], "relaxed_in": "r²SCAN", "starting_structure": "a calculated one from the Alexandria database"}, "ground_state": {"method": "r²SCAN", "program": "our DFT code", "energy_above_hull_meV_per_atom": 5, "magnetic_order": "antiferromagnetic"}, "notes_on_the_results": {"notes": ["In 10²¹ V/m², Vzz comes out as +0.01 (asymmetry 0.00) at Cu2. That isn't given as a value, since it changes much with the k-points.", "At Pt1, a coarser mesh of k-points changes the gradient by 5%.", "By Löwdin's projections, Pt2's d orbitals hold 9.00 electrons, and dxy + dx²−y² − (dxz + dyz)/2 − dz² is +0.11, with z along the axis of Vzz; Pt4's d orbitals hold 8.98 electrons, and dxy + dx²−y² − (dxz + dyz)/2 − dz² is +0.10, with z along the axis of Vzz; Pt5's d orbitals hold 8.99 electrons, and dxy + dx²−y² − (dxz + dyz)/2 − dz² is +0.10, with z along the axis of Vzz. These counts move charge from anions to cations, so they compare only between sites with like neighbours, and to about 0.03 electron. A positive imbalance makes Vzz more positive, but uneven p orbitals, which aren't counted, often outweigh it.", "The gradient at Pt1, Pt2, Pt3, Pt4 and Pt5 is what is left of large parts that cancel. In our repeats of gradients over 0.3 × 10²¹ V/m² that passed our other checks, our DFT code's and VASP's sizes differed by over a quarter at 3 of 36 sites of Pd and 12 of 55 of Pt.", "At Ni and Cu1, a coarser mesh of k-points may change the gradient by up to a quarter, or by 0.04 × 10²¹ V/m² where it is small."]}, "run_times": {"this_property": ["Our DFT code, r²SCAN single point with electric field gradients, 2 runs (32 atoms, spin-polarised, 800 eV cutoff): 3.8 min (128 k-points) and 3.9 min (256 k-points) on 16 vCPUs (Intel Xeon).", "Our DFT code, r²SCAN single point (32 atoms, 324 k-points, spin-polarised): 2.3 min on 16 vCPUs (Intel Xeon).", "Together these used 2.7 vCPU-hours."]}}